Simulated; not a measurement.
{"formula": "PbI2", "space_group": "P-3m1", "property": "spin–orbit splittings at the band edges", "method": {"name": "r²SCAN with spin–orbit coupling", "program": "dft", "known_error": "In our tests on 11 semiconductors with no atom heavier than tellurium, r²SCAN's split-off energies were typically 5% under the measured ones (in Carrier and Wei, arXiv:cond-mat/0403409), while its gaps are usually too narrow, and its spin splittings have had only one test against measurement (Sakano et al., arXiv:1205.3005)."}, "notes": ["The bands, and so the gap, were made self-consistent with spin–orbit coupling, with no atom moved.", "The crystal has an inversion, which with time reversal keeps every level twofold, so no band's spins are split.", "The ground state's gap with the coupling is from another run, whose band edges were sought in another way.", "The remaining notes are on the crystal's structure and ground state.", "Without spin–orbit coupling, the gap in r²SCAN+rVV10 of a halide of Tl or Pb is typically about 10% too narrow.", "With spin–orbit coupling a gap in r²SCAN+rVV10 is usually too narrow, so it needn't be nearer the real one than the gap without."], "values": {"r²SCAN_gap_without_the_coupling_eV": 2.63, "r²SCAN_gap_with_the_coupling_eV": 1.75, "valence_top_at": "A", "conduction_bottom_at": "A", "valence_spin_splitting_meV": 0, "valence_spin_splitting_coefficient_α_eV_Å": 0, "conduction_spin_splitting_meV": 0, "conduction_spin_splitting_coefficient_α_eV_Å": 0}, "measured": ["The measured band gap is 2.55 eV, a direct gap, at about 4 K, from the exciton series, taken here to be of the form with space group P-3m1 (quoted by Toulouse et al., arXiv:1408.1942, 2014).", "A measured gap includes the effects of vibrations and of spin–orbit coupling, which usually narrow it, and an optical one is lower again by the exciton's binding. Where the gap is indirect, a value that isn't said to be direct or indirect may be the lowest direct gap.", "Measured: band gap 2.5 eV (earlier measurements by other methods).", "Measured: band gap 2.32 eV (298 K, direct).", "Measured: band gap 2.3 eV (hexagonal, 300 K, direct)."], "structure": {"cell": {"a": 4.56, "c": 7.053}, "sites": [["Pb", "1a", 0, 0, 0], ["I", "2d", "1/3", "2/3", 0.2667]], "relaxed_in": "r²SCAN+rVV10", "starting_structure": "a measured one from the Crystallography Open Database"}, "ground_state": {"method": "r²SCAN+rVV10", "program": "dft", "energy_above_hull_meV_per_atom": 0, "magnetic_order": "none"}, "notes_on_the_results": {"notes": ["Without the coupling, the valence edge at A has three levels within 802 meV. With it, the second pair of levels there lies 643 meV lower than the first, and the third 1.01 eV lower. The closest fit to one threefold level has a split-off energy of 453 meV. That doesn't count as a value, since levels so far apart may be unrelated, and fit by chance.", "Without the coupling, the conduction edge at A has three levels within 847 meV. With it, the second pair of levels there lies 1.49 eV higher than the first, and the third 2.13 eV higher. The closest fit to one threefold level has a split-off energy of 1.66 eV. That doesn't count as a value, since levels so far apart may be unrelated, and fit by chance."]}, "run_times": {"this_property": ["r²SCAN single point, 2 runs (3 atoms): 5 s (100 k-points) and 8 s (384 k-points) on 4 vCPUs (AMD EPYC).", "r²SCAN single point with band energies, 2 runs (3 atoms, 100 k-points): 5 s (bands at 7 k-points) and 8 s (bands at 68 k-points) on 4 vCPUs (AMD EPYC).", "r²SCAN+SOC single point with band energies (3 atoms, 100 k-points, with a search for the band edges over many further k-points): 6 s on 16 vCPUs (AMD EPYC).", "Together these used 3.3 vCPU-minutes."]}}